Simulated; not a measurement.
{"series": "Responses to fields and strains: Wurtzites with 4 Mg on cation sites and 4 Si on cation sites, in a cell of 48 formula units, stress-free", "what_changes": "the host", "about": "These values are gathered from the members' own records, and the series may have further members that aren't given here. A pair of members is compared in the methods that have both. The methods disagree on it if two put it in opposite orders, each by more than any stated margin, and it's otherwise too close to tell if one is within that margin. Signs are counted likewise. A percentage is null where the mean size is within the margin. Agreement between methods doesn't show that they're right.", "quantities": [{"quantity": "the wurtzite phase's static permittivity along c", "methods_and_checks": [{"for": ["AlN", "Al0.75Sc0.25N", "Al0.67Sc0.33N"], "about": "DFT, for one domain at 0 K, from structures that the learned potential PET-MAD proposed. Each functional has its own relaxations. Against measurements, the static permittivity of stress-free cells in r²SCAN+rVV10 had errors of −35 to +15% (9 values) in AlN and its alloys."}, {"for": ["GaN"], "about": "DFT, for one domain at 0 K, from structures that the learned potential PET-MAD proposed. Each functional has its own relaxations. Against measurements, the static permittivity of stress-free cells in r²SCAN+rVV10 had errors of +0 to +1% (2 values) in GaN."}], "members": [{"member": "AlN", "r²SCAN+rVV10": 9.31, "r²SCAN": 9.34, "PBEsol": 9.99, "LDA": 9.73, "HSE06": 9.31}, {"member": "GaN", "r²SCAN+rVV10": 10.59, "r²SCAN": 10.7, "PBEsol": 11.27, "LDA": 10.81, "HSE06": 10.39}, {"member": "Al0.75Sc0.25N", "r²SCAN+rVV10": 12.6, "r²SCAN": 12.63, "PBEsol": 13.5, "LDA": 13.26, "HSE06": 12.49}, {"member": "Al0.67Sc0.33N", "r²SCAN+rVV10": 13.38, "r²SCAN": 13.28, "PBEsol": 14.51, "LDA": 14.56, "HSE06": 13.17}], "agreement": {"margin": 0.05, "all methods": {"on_each_member's_sign": {"agree": 4, "disagree": 0}, "on_each_pair's_order": {"agree": 6, "disagree": 0}}, "r²SCAN against r²SCAN+rVV10": {"on_each_member's_sign": {"agree": 4, "disagree": 0}, "on_each_pair's_order": {"agree": 6, "disagree": 0}, "mean_difference": 0.0175, "mean_absolute_difference_as_percent_of_the_mean_size": 0.6, "mean_absolute_difference_in_changes_between_members_as_percent_of_their_mean_size": 4.4}, "PBEsol against r²SCAN+rVV10": {"on_each_member's_sign": {"agree": 4, "disagree": 0}, "on_each_pair's_order": {"agree": 6, "disagree": 0}, "mean_difference": 0.847, "mean_absolute_difference_as_percent_of_the_mean_size": 7.4, "mean_absolute_difference_in_changes_between_members_as_percent_of_their_mean_size": 11.0}, "LDA against r²SCAN+rVV10": {"on_each_member's_sign": {"agree": 4, "disagree": 0}, "on_each_pair's_order": {"agree": 6, "disagree": 0}, "mean_difference": 0.62, "mean_absolute_difference_as_percent_of_the_mean_size": 5.4, "mean_absolute_difference_in_changes_between_members_as_percent_of_their_mean_size": 21.9}, "HSE06 against r²SCAN+rVV10": {"on_each_member's_sign": {"agree": 4, "disagree": 0}, "on_each_pair's_order": {"agree": 6, "disagree": 0}, "mean_difference": -0.13, "mean_absolute_difference_as_percent_of_the_mean_size": 1.1, "mean_absolute_difference_in_changes_between_members_as_percent_of_their_mean_size": 5.1}}}, {"quantity": "the wurtzite phase's e33, in C/m²", "methods_and_checks": [{"for": ["AlN", "Al0.75Sc0.25N", "Al0.67Sc0.33N"], "about": "DFT, for one domain at 0 K, from structures that the learned potential PET-MAD proposed. Each functional has its own relaxations. Against measurements, the constants e of stress-free cells in r²SCAN+rVV10 had errors of −13 to +24% (14 values) in AlN and its alloys."}, {"for": ["GaN"], "about": "DFT, for one domain at 0 K, from structures that the learned potential PET-MAD proposed. Each functional has its own relaxations. This quantity wasn't checked against measurements in GaN."}], "members": [{"member": "AlN", "r²SCAN+rVV10": 1.49, "r²SCAN": 1.44, "PBEsol": 1.57, "LDA": 1.64, "HSE06": 1.5}, {"member": "GaN", "r²SCAN+rVV10": 0.81, "r²SCAN": 0.74, "PBEsol": 0.78, "LDA": 0.85, "HSE06": 0.78}, {"member": "Al0.75Sc0.25N", "r²SCAN+rVV10": 2.27, "r²SCAN": 2.19, "PBEsol": 2.39, "LDA": 2.52, "HSE06": 2.27}, {"member": "Al0.67Sc0.33N", "r²SCAN+rVV10": 2.62, "r²SCAN": 2.47, "PBEsol": 2.83, "LDA": 3.1, "HSE06": 2.59}], "agreement": {"margin": 0.015, "all methods": {"on_each_member's_sign": {"agree": 4, "disagree": 0}, "on_each_pair's_order": {"agree": 6, "disagree": 0}}, "r²SCAN against r²SCAN+rVV10": {"on_each_member's_sign": {"agree": 4, "disagree": 0}, "on_each_pair's_order": {"agree": 6, "disagree": 0}, "mean_difference": -0.0875, "mean_absolute_difference_as_percent_of_the_mean_size": 4.9, "mean_absolute_difference_in_changes_between_members_as_percent_of_their_mean_size": 5.0}, "PBEsol against r²SCAN+rVV10": {"on_each_member's_sign": {"agree": 4, "disagree": 0}, "on_each_pair's_order": {"agree": 6, "disagree": 0}, "mean_difference": 0.095, "mean_absolute_difference_as_percent_of_the_mean_size": 6.1, "mean_absolute_difference_in_changes_between_members_as_percent_of_their_mean_size": 12.2}, "LDA against r²SCAN+rVV10": {"on_each_member's_sign": {"agree": 4, "disagree": 0}, "on_each_pair's_order": {"agree": 6, "disagree": 0}, "mean_difference": 0.23, "mean_absolute_difference_as_percent_of_the_mean_size": 12.8, "mean_absolute_difference_in_changes_between_members_as_percent_of_their_mean_size": 22.9}, "HSE06 against r²SCAN+rVV10": {"on_each_member's_sign": {"agree": 4, "disagree": 0}, "on_each_pair's_order": {"agree": 6, "disagree": 0}, "mean_difference": -0.0125, "mean_absolute_difference_as_percent_of_the_mean_size": 1.0, "mean_absolute_difference_in_changes_between_members_as_percent_of_their_mean_size": 2.4}}}, {"quantity": "the wurtzite phase's d33 with its plane clamped, in pm/V", "methods_and_checks": [{"for": ["AlN", "Al0.75Sc0.25N", "Al0.67Sc0.33N"], "about": "DFT, for one domain at 0 K, from structures that the learned potential PET-MAD proposed. Each functional has its own relaxations. Against measurements, the constants d of stress-free cells in r²SCAN+rVV10 had errors of −22 to +28% (9 values) in AlN and its alloys."}, {"for": ["GaN"], "about": "DFT, for one domain at 0 K, from structures that the learned potential PET-MAD proposed. Each functional has its own relaxations. This quantity wasn't checked against measurements in GaN."}], "members": [{"member": "AlN", "r²SCAN+rVV10": 4.1, "r²SCAN": 3.97, "PBEsol": 4.7, "LDA": 4.68, "HSE06": 4.18}, {"member": "GaN", "r²SCAN+rVV10": 2.13, "r²SCAN": 1.96, "PBEsol": 2.18, "LDA": 2.22, "HSE06": 2.06}, {"member": "Al0.75Sc0.25N", "r²SCAN+rVV10": 9.53, "r²SCAN": 9.13, "PBEsol": 11.18, "LDA": 11.49, "HSE06": 9.59}, {"member": "Al0.67Sc0.33N", "r²SCAN+rVV10": 13.76, "r²SCAN": 12.54, "PBEsol": 17.06, "LDA": 19.17, "HSE06": 13.48}], "agreement": {"margin": 0.05, "all methods": {"on_each_member's_sign": {"agree": 4, "disagree": 0}, "on_each_pair's_order": {"agree": 6, "disagree": 0}}, "r²SCAN against r²SCAN+rVV10": {"on_each_member's_sign": {"agree": 4, "disagree": 0}, "on_each_pair's_order": {"agree": 6, "disagree": 0}, "mean_difference": -0.48, "mean_absolute_difference_as_percent_of_the_mean_size": 6.5, "mean_absolute_difference_in_changes_between_members_as_percent_of_their_mean_size": 8.7}, "PBEsol against r²SCAN+rVV10": {"on_each_member's_sign": {"agree": 4, "disagree": 0}, "on_each_pair's_order": {"agree": 6, "disagree": 0}, "mean_difference": 1.4, "mean_absolute_difference_as_percent_of_the_mean_size": 19.0, "mean_absolute_difference_in_changes_between_members_as_percent_of_their_mean_size": 26.8}, "LDA against r²SCAN+rVV10": {"on_each_member's_sign": {"agree": 4, "disagree": 0}, "on_each_pair's_order": {"agree": 6, "disagree": 0}, "mean_difference": 2.01, "mean_absolute_difference_as_percent_of_the_mean_size": 27.2, "mean_absolute_difference_in_changes_between_members_as_percent_of_their_mean_size": 43.0}, "HSE06 against r²SCAN+rVV10": {"on_each_member's_sign": {"agree": 4, "disagree": 0}, "on_each_pair's_order": {"agree": 6, "disagree": 0}, "mean_difference": -0.0525, "mean_absolute_difference_as_percent_of_the_mean_size": 1.7, "mean_absolute_difference_in_changes_between_members_as_percent_of_their_mean_size": 3.0}}}, {"quantity": "the wurtzite phase's thickness coupling kt², in %", "methods_and_checks": [{"for": ["AlN", "Al0.75Sc0.25N", "Al0.67Sc0.33N"], "about": "DFT, for one domain at 0 K, from structures that the learned potential PET-MAD proposed. Each functional has its own relaxations. Against measurements, the coupling of stress-free cells in r²SCAN+rVV10 had errors of −4 to +94% (7 values) in AlN and its alloys."}, {"for": ["GaN"], "about": "DFT, for one domain at 0 K, from structures that the learned potential PET-MAD proposed. Each functional has its own relaxations. This quantity wasn't checked against measurements in GaN."}], "members": [{"member": "AlN", "r²SCAN+rVV10": 6.9, "r²SCAN": 6.5, "PBEsol": 7.7, "LDA": 8.2, "HSE06": 7.1}, {"member": "GaN", "r²SCAN+rVV10": 1.8, "r²SCAN": 1.5, "PBEsol": 1.7, "LDA": 1.9, "HSE06": 1.7}, {"member": "Al0.75Sc0.25N", "r²SCAN+rVV10": 16.2, "r²SCAN": 15.1, "PBEsol": 18.3, "LDA": 19.8, "HSE06": 16.4}, {"member": "Al0.67Sc0.33N", "r²SCAN+rVV10": 23.3, "r²SCAN": 20.8, "PBEsol": 27.3, "LDA": 31.5, "HSE06": 23.0}], "agreement": {"margin": 0.15, "all methods": {"on_each_member's_sign": {"agree": 4, "disagree": 0}, "on_each_pair's_order": {"agree": 6, "disagree": 0}}, "r²SCAN against r²SCAN+rVV10": {"on_each_member's_sign": {"agree": 4, "disagree": 0}, "on_each_pair's_order": {"agree": 6, "disagree": 0}, "mean_difference": -1.07, "mean_absolute_difference_as_percent_of_the_mean_size": 8.9, "mean_absolute_difference_in_changes_between_members_as_percent_of_their_mean_size": 9.9}, "PBEsol against r²SCAN+rVV10": {"on_each_member's_sign": {"agree": 4, "disagree": 0}, "on_each_pair's_order": {"agree": 6, "disagree": 0}, "mean_difference": 1.7, "mean_absolute_difference_as_percent_of_the_mean_size": 14.5, "mean_absolute_difference_in_changes_between_members_as_percent_of_their_mean_size": 18.4}, "LDA against r²SCAN+rVV10": {"on_each_member's_sign": {"agree": 4, "disagree": 0}, "on_each_pair's_order": {"agree": 6, "disagree": 0}, "mean_difference": 3.3, "mean_absolute_difference_as_percent_of_the_mean_size": 27.4, "mean_absolute_difference_in_changes_between_members_as_percent_of_their_mean_size": 36.0}, "HSE06 against r²SCAN+rVV10": {"on_each_member's_sign": {"agree": 4, "disagree": 0}, "on_each_pair's_order": {"agree": 6, "disagree": 0}, "mean_difference": 0.0, "mean_absolute_difference_as_percent_of_the_mean_size": 1.7, "mean_absolute_difference_in_changes_between_members_as_percent_of_their_mean_size": 2.4}}}, {"quantity": "the wurtzite phase's C33, in GPa", "methods_and_checks": [{"for": ["AlN", "Al0.75Sc0.25N", "Al0.67Sc0.33N"], "about": "DFT, for one domain at 0 K, from structures that the learned potential PET-MAD proposed. Each functional has its own relaxations. Against measurements, the stiffness of stress-free cells in r²SCAN+rVV10 had errors of −16 to +14% (19 values) in AlN and its alloys."}, {"for": ["GaN"], "about": "DFT, for one domain at 0 K, from structures that the learned potential PET-MAD proposed. Each functional has its own relaxations. Against measurements, the stiffness of stress-free cells in r²SCAN+rVV10 had errors of −2 to +5% (5 values) in GaN."}], "members": [{"member": "AlN", "r²SCAN+rVV10": 363.0, "r²SCAN": 362.0, "PBEsol": 334.0, "LDA": 349.0, "HSE06": 359.0}, {"member": "GaN", "r²SCAN+rVV10": 381.0, "r²SCAN": 376.0, "PBEsol": 359.0, "LDA": 384.0, "HSE06": 378.0}, {"member": "Al0.75Sc0.25N", "r²SCAN+rVV10": 238.0, "r²SCAN": 240.0, "PBEsol": 214.0, "LDA": 220.0, "HSE06": 237.0}, {"member": "Al0.67Sc0.33N", "r²SCAN+rVV10": 190.0, "r²SCAN": 197.0, "PBEsol": 166.0, "LDA": 162.0, "HSE06": 192.0}], "agreement": {"margin": 1.5, "all methods": {"on_each_member's_sign": {"agree": 4, "disagree": 0}, "on_each_pair's_order": {"agree": 6, "disagree": 0}}, "r²SCAN against r²SCAN+rVV10": {"on_each_member's_sign": {"agree": 4, "disagree": 0}, "on_each_pair's_order": {"agree": 6, "disagree": 0}, "mean_difference": 0.75, "mean_absolute_difference_as_percent_of_the_mean_size": 1.3, "mean_absolute_difference_in_changes_between_members_as_percent_of_their_mean_size": 5.6}, "PBEsol against r²SCAN+rVV10": {"on_each_member's_sign": {"agree": 4, "disagree": 0}, "on_each_pair's_order": {"agree": 6, "disagree": 0}, "mean_difference": -24.8, "mean_absolute_difference_as_percent_of_the_mean_size": 8.4, "mean_absolute_difference_in_changes_between_members_as_percent_of_their_mean_size": 3.0}, "LDA against r²SCAN+rVV10": {"on_each_member's_sign": {"agree": 4, "disagree": 0}, "on_each_pair's_order": {"agree": 6, "disagree": 0}, "mean_difference": -14.2, "mean_absolute_difference_as_percent_of_the_mean_size": 5.4, "mean_absolute_difference_in_changes_between_members_as_percent_of_their_mean_size": 13.9}, "HSE06 against r²SCAN+rVV10": {"on_each_member's_sign": {"agree": 4, "disagree": 0}, "on_each_pair's_order": {"agree": 6, "disagree": 0}, "mean_difference": -1.5, "mean_absolute_difference_as_percent_of_the_mean_size": 0.9, "mean_absolute_difference_in_changes_between_members_as_percent_of_their_mean_size": 2.9}}}]}